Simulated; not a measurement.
{"formula": "Eu3Gd(PO4)4", "space_group": "Cm", "property": "Mössbauer parameters", "of": {"nucleus": "151Eu"}, "method": {"name": "r²SCAN", "program": "dft", "known_error": "In our tests its isomer shifts missed 26 measured ones by 1.3 mm/s on average, of a range of 14."}, "notes": ["The parameters are for atoms at rest. Velocities are for the γ ray of 21.54 keV. The coupling is eQVzz, for the ground level's tabulated quadrupole moment Q of +903 mb (Stone, IAEA, INDC(NDS)-0833, 2021). A site's number counts its element's sites in the structure's order.", "The isomer shift is against EuF₃, from the density at the nucleus by a straight line that is fitted to the measured shifts of 26 sites. It spreads the shifts of Eu(II) about half as widely again as they are measured. For Eu(III) it has held only in oxides and a fluoride. Beside Cl and Br, r²SCAN left that ion partly divalent, and its shift 4 mm/s too low. We haven't compared this nucleus's calculated couplings with measured ones.", "Spin–orbit coupling is left out, which can move the gradients at and beside Eu and Gd. In our tests it moved some heavy elements' by next to nothing, and Bi's in Bi₂Se₃ by over half.", "The gradients are those of the magnetic state, whose order, uneven filling of the orbitals or slight distortion can give a site a gradient or an asymmetry that the structure's symmetry forbids.", "The line was fitted to shifts from −13.6 to +0.8 mm/s, so one outside that range may be further off.", "The remaining notes are on the crystal's structure and ground state.", "r²SCAN puts Eu's filled 4f levels too high, which narrows the gap of a compound of divalent Eu or closes it, and its volume can be 5% too small. It also binds trivalent Eu too weakly, by about 0.6 eV for each Eu atom beyond its usual error, in our test against measurement.", "Beside the open 4f shell of trivalent Ce, Eu or Yb, the gap in r²SCAN usually opens at the 4f levels, and was 4 to 8 times too narrow in our tests on five oxides.", "r²SCAN can choose the wrong magnetic order, or give one to a crystal that really has none."], "caution": "The crystal's structure or ground state is in some doubt; see the notes after the results.", "structure": {"cell": {"a": 9.32, "b": 7.027, "c": 9.319, "beta": 97.85}, "sites": [["Eu", "2a", 0, 0, 0], ["Eu", "2a", 0.1244, 0, 0.6264], ["Eu", "2a", 0.4985, 0, 0.5019], ["Gd", "2a", 0.6262, 0, 0.1275], ["P", "2a", 0.2513, 0, 0.2512], ["P", "2a", 0.3765, 0, 0.8781], ["P", "2a", 0.7497, 0, 0.7531], ["P", "2a", 0.8749, 0, 0.3767], ["O", "2a", 0.2128, 0, 0.8871], ["O", "2a", 0.2437, 0, 0.416], ["O", "2a", 0.3854, 0, 0.7143], ["O", "2a", 0.4162, 0, 0.2444], ["O", "2a", 0.7112, 0, 0.3854], ["O", "2a", 0.7427, 0, 0.9179], ["O", "2a", 0.8838, 0, 0.2131], ["O", "2a", 0.9143, 0, 0.7453], ["O", "4b", 0.1742, 0.1734, 0.1748], ["O", "4b", 0.173, 0.3271, 0.6758], ["O", "4b", 0.4537, 0.3283, 0.4555], ["O", "4b", 0.4551, 0.172, 0.9565]], "relaxed_in": "r²SCAN", "starting_structure": "a guess, made by putting other elements into another crystal's structure, and relaxing or resizing it with learned potentials"}, "values": {"sites": {"Eu1": {"isomer_shift_mm_per_s": 1.1, "quadrupole_coupling_mm_per_s": null}, "Eu2": {"isomer_shift_mm_per_s": 1.0, "quadrupole_coupling_mm_per_s": null}, "Eu3": {"isomer_shift_mm_per_s": 1.1, "quadrupole_coupling_mm_per_s": null}}, "mean_isomer_shift_mm_per_s": 1.1}, "ground_state": {"method": "r²SCAN", "program": "dft", "energy_above_hull_meV_per_atom": 3, "magnetic_order": "ferromagnetic", "kind_of_order_is_decided_in_this_method": false}, "notes_on_the_results": {"notes": ["At Eu1 the calculation gives a quadrupole coupling eQVzz of +6.03 mm/s, from Vzz = +4.80 at 15° to its shortest bond (to O) and η = 0.52, with Vzz in 10²¹ V/m².", "At Eu2 the calculation gives a quadrupole coupling eQVzz of −4.76 mm/s, from Vzz = −3.78 at 75° to its shortest bond (to O) and η = 0.86, with Vzz in 10²¹ V/m².", "At Eu3 the calculation gives a quadrupole coupling eQVzz of +5.05 mm/s, from Vzz = +4.02 at 14° to its shortest bond (to O) and η = 0.93, with Vzz in 10²¹ V/m².", "No quadrupole coupling is given as a value, since the f shell isn't half full, and this calculation can't be relied on for which of its orbitals are filled.", "No hyperfine field is given, since in our tests at Eu and Gd its contact part was 3 to 8 times the whole measured field.", "The remaining notes are on the crystal's structure and ground state.", "Its Eu has a moment of about 6 μB, which marks it as trivalent, or nearly so. The real trivalent ion has no moment in its ground state, since its orbital moment, which is left out here, cancels its spin. r²SCAN also puts its one empty majority-spin 4f level at or just above the Fermi level, which closes any real gap or makes it far too narrow.", "The magnetic order is undecided, since the lowest states are too close to rank with confidence."]}, "run_times": {"this_property": ["r²SCAN single point with electric field gradients (24 atoms, 128 k-points, spin-polarised): 4.1 min on 16 vCPUs (Intel Xeon)."]}}